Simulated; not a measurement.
{"material": "amorphous Ga₂Zn₂O₅ on monolayer MoS₂", "family": "amorphous insulators on monolayer channels", "design": {"channel": "MoS2", "host": "Ga", "guest": "Zn", "share": 0.5, "nitrogen": 0}, "what": "one cell of amorphous Ga₂Zn₂O₅", "formula": "Ga30Zn30O75", "method": "Quenched from the melt with the learned potential PET-MAD, which also gave the vibrations, and relaxed with its cell in r²SCAN (our DFT code). The gap with vibrations is from one snapshot, so its difference from the gap at rest is noisy. A gap is at Γ. It passes over one filled level for every 20 anions, and up to as many empty ones that are spread over fewer than ten atoms. The optical permittivity is from r²SCAN in VASP.", "check_against_measurements": {"summary": "This method failed its check, against 20 barriers for holes by photoemission on MoS₂ and WS₂ of one or more layers. A change of insulator was 1.31 eV off (root mean square), where 0.5 was allowed and predicting no change gives 1.28. The values were 1.0 eV off, and the worst, one each of TiO₂ and ZnO, 2.5 eV. Three changes of channel on silica were 0.95 eV off, against 0.57. Six conduction edges by internal photoemission were from 0.4 eV too low to 1.4 eV too high. These figures are from before hydrogen was tethered to the anions in the melt. The channel's gap, which the barrier for electrons subtracts, is unchecked, as are the density, the permittivity and the bonds.", "properties": {}}, "caveats": ["By our own rule, a cell is partly crystallised if its cations' strongest Bragg peak is over half a perfect crystal's. Glassy ones have 0.15 to 0.4 of it, and some lie between.", "The hybrid's gaps of these glasses can miss those of real films by about 2 eV either way. Silica's is 9.9 eV against a measured 8.9 (Afanas'ev and Stesmans, 2000)."], "quench_ps": 14.7, "partly_crystallised": false, "density_g_cm3": 5.009, "optical_permittivity_zz": 3.628, "gap_ev": {"r2scan": 1.848, "hse06": 3.063, "dielectric_dependent_pbe0": 4.045, "dielectric_dependent_pbe0_with_vibrations": 3.784}, "cations": {"Ga": {"anions_around": 4.233, "median_bond_angstrom": 1.857}, "Zn": {"anions_around": 4.133, "median_bond_angstrom": 2.019}}, "largest_force_left_ev_angstrom": 0.048, "structure_from_learned_potential": {"lattice_angstrom": [[12.066, 0.0, 0.0], [0.0, 12.066, 0.0], [0.0, 0.0, 12.066]], "sites_fractional": [["O", 0.3773, 0.4786, 0.3649], ["O", 0.4711, 0.6857, 0.9832], ["Zn", 0.5647, 0.3523, 0.8217], ["O", 0.7519, 0.4404, 0.5696], ["O", 0.4563, 0.4707, 0.856], ["Zn", 0.1407, 0.7081, 0.0675], ["O", 0.5638, 0.6473, 0.5378], ["Ga", 0.091, 0.3173, 0.7378], ["Ga", 0.4145, 0.1216, 0.794], ["O", 0.2843, 0.076, 0.2517], ["O", 0.1611, 0.6464, 0.3317], ["Ga", 0.9382, 0.9518, 0.2497], ["Ga", 0.7871, 0.0513, 0.6059], ["Zn", 0.4002, 0.7225, 0.1222], ["O", 0.7223, 0.3904, 0.8239], ["O", 0.4717, 0.2602, 0.3146], ["Zn", 0.2427, 0.7829, 0.6871], ["Zn", 0.3152, 0.9195, 0.9681], ["O", 0.5849, 0.5473, 0.3113], ["Ga", 0.0556, 0.3141, 0.4738], ["O", 0.6808, 0.8453, 0.8952], ["O", 0.2971, 0.33, 0.9653], ["Zn", 0.4933, 0.527, 0.0078], ["O", 0.476, 0.2469, 0.7344], ["Ga", 0.7271, 0.5415, 0.8606], ["O", 0.229, 0.3459, 0.2225], ["O", 0.553, 0.3641, 0.5089], ["O", 0.0915, 0.2447, 0.6003], ["O", 0.8971, 0.9863, 0.1046], ["Ga", 0.597, 0.1378, 0.0456], ["O", 0.0037, 0.6311, 0.1253], ["O", 0.0112, 0.8302, 0.4843], ["O", 0.8316, 0.7363, 0.588], ["Ga", 0.1987, 0.0559, 0.8191], ["O", 0.0554, 0.0053, 0.888], ["O", 0.1484, 0.1999, 0.8218], ["Ga", 0.9011, 0.7294, 0.9035], ["Zn", 0.0663, 0.0164, 0.0574], ["Ga", 0.1557, 0.0907, 0.3322], ["Zn", 0.8251, 0.3719, 0.6908], ["O", 0.4513, 0.1588, 0.1038], ["Zn", 0.2237, 0.1593, 0.5743], ["O", 0.434, 0.4227, 0.1092], ["Zn", 0.8673, 0.745, 0.4253], ["Ga", 0.7373, 0.4964, 0.117], ["O", 0.1348, 0.4359, 0.4327], ["Zn", 0.6922, 0.6756, 0.646], ["Ga", 0.0587, 0.5386, 0.3373], ["Ga", 0.0788, 0.2973, 0.1976], ["O", 0.1797, 0.885, 0.0683], ["Zn", 0.8978, 0.1933, 0.3648], ["O", 0.3055, 0.0734, 0.6813], ["Zn", 0.2569, 0.4514, 0.0947], ["Zn", 0.6285, 0.7333, 0.9966], ["Ga", 0.879, 0.7107, 0.1622], ["O", 0.2998, 0.2622, 0.469], ["Ga", 0.3745, 0.813, 0.4011], ["O", 0.4789, 0.8872, 0.4852], ["O", 0.0087, 0.4341, 0.237], ["O", 0.389, 0.8926, 0.1158], ["Zn", 0.4752, 0.6361, 0.8203], ["O", 0.0807, 0.2232, 0.3426], ["O", 0.0882, 0.9901, 0.2364], ["O", 0.1041, 0.4042, 0.0388], ["O", 0.7025, 0.9879, 0.4966], ["O", 0.7504, 0.0263, 0.7517], ["Zn", 0.6189, 0.0806, 0.3968], ["Zn", 0.8523, 0.3168, 0.9108], ["Ga", 0.5377, 0.9205, 0.1611], ["Ga", 0.7388, 0.2677, 0.2283], ["O", 0.0786, 0.1805, 0.0912], ["O", 0.3298, 0.0768, 0.9103], ["Zn", 0.893, 0.0344, 0.8394], ["Ga", 0.6315, 0.8479, 0.5015], ["O", 0.935, 0.5955, 0.4045], ["O", 0.71, 0.1506, 0.141], ["O", 0.9161, 0.0355, 0.3784], ["O", 0.9284, 0.991, 0.6179], ["O", 0.9056, 0.3247, 0.4608], ["Zn", 0.8776, 0.1503, 0.0853], ["Ga", 0.9879, 0.484, 0.0894], ["O", 0.0545, 0.7392, 0.9352], ["O", 0.3743, 0.7187, 0.7386], ["O", 0.9114, 0.8532, 0.8065], ["O", 0.6988, 0.7724, 0.3884], ["Zn", 0.5083, 0.4167, 0.253], ["Ga", 0.248, 0.9274, 0.1991], ["Ga", 0.2649, 0.3764, 0.3678], ["Zn", 0.3087, 0.6062, 0.2905], ["O", 0.0874, 0.8039, 0.6942], ["O", 0.9059, 0.8078, 0.2738], ["O", 0.2683, 0.6181, 0.1188], ["Zn", 0.151, 0.2584, 0.9708], ["Zn", 0.5909, 0.1608, 0.6624], ["O", 0.4268, 0.7211, 0.2908], ["O", 0.6216, 0.828, 0.6528], ["Ga", 0.9408, 0.8215, 0.6493], ["O", 0.9456, 0.3365, 0.7772], ["Zn", 0.432, 0.9959, 0.5938], ["O", 0.2333, 0.8983, 0.8272], ["O", 0.2936, 0.7571, 0.5241], ["Zn", 0.3108, 0.4198, 0.8245], ["Zn", 0.5252, 0.5197, 0.4572], ["O", 0.5076, 0.1263, 0.5176], ["O", 0.6278, 0.6165, 0.7765], ["O", 0.6577, 0.5596, 0.0016], ["O", 0.7137, 0.2212, 0.376], ["Zn", 0.8605, 0.4853, 0.471], ["O", 0.5533, 0.2477, 0.9485], ["Ga", 0.6355, 0.6845, 0.2798], ["O", 0.6057, 0.7829, 0.1601], ["Zn", 0.1496, 0.7683, 0.4336], ["Ga", 0.426, 0.2894, 0.0286], ["O", 0.6087, 0.9861, 0.0421], ["O", 0.1881, 0.4286, 0.7411], ["Ga", 0.0801, 0.855, 0.8417], ["Zn", 0.44, 0.7077, 0.601], ["O", 0.8543, 0.4325, 0.0378], ["O", 0.7686, 0.6158, 0.2077], ["O", 0.8506, 0.1593, 0.9319], ["O", 0.5217, 0.02, 0.7378], ["O", 0.2493, 0.8683, 0.3366], ["O", 0.8919, 0.247, 0.2131], ["O", 0.6611, 0.3845, 0.1822], ["O", 0.8238, 0.7682, 0.0323], ["O", 0.5256, 0.0183, 0.2795], ["Ga", 0.6993, 0.3116, 0.5017], ["Ga", 0.4243, 0.1332, 0.2485], ["O", 0.1487, 0.0455, 0.4775], ["Ga", 0.4515, 0.2597, 0.4679], ["Ga", 0.0112, 0.9821, 0.4897], ["Ga", 0.6413, 0.9187, 0.772], ["O", 0.8629, 0.5994, 0.8449], ["Zn", 0.7607, 0.922, 0.0224], ["O", 0.7366, 0.2033, 0.6097]]}, "structure_after_r2scan": {"lattice_angstrom": [[11.956, -0.007, -0.141], [-0.007, 11.837, -0.231], [-0.141, -0.231, 12.313]], "sites_fractional": [["O", 0.3763, 0.4833, 0.3628], ["O", 0.4727, 0.6905, 0.9816], ["Zn", 0.5597, 0.3535, 0.823], ["O", 0.7553, 0.449, 0.5775], ["O", 0.4514, 0.4692, 0.8638], ["Zn", 0.1407, 0.7063, 0.0627], ["O", 0.5654, 0.6609, 0.5304], ["Ga", 0.0873, 0.3143, 0.7391], ["Ga", 0.431, 0.1313, 0.8114], ["O", 0.2877, 0.0786, 0.2577], ["O", 0.1573, 0.6467, 0.3247], ["Ga", 0.9412, 0.9553, 0.2489], ["Ga", 0.7885, 0.0538, 0.6101], ["Zn", 0.4047, 0.723, 0.1234], ["O", 0.7178, 0.3827, 0.8245], ["O", 0.4697, 0.2667, 0.3189], ["Zn", 0.2413, 0.776, 0.6829], ["Zn", 0.3163, 0.9233, 0.9739], ["O", 0.5917, 0.5431, 0.3129], ["Ga", 0.0587, 0.3192, 0.4782], ["O", 0.6846, 0.8504, 0.8928], ["O", 0.2924, 0.3231, 0.9606], ["Zn", 0.4903, 0.5295, 0.0114], ["O", 0.4697, 0.2535, 0.7296], ["Ga", 0.7219, 0.5383, 0.8591], ["O", 0.2238, 0.3462, 0.2213], ["O", 0.5546, 0.3728, 0.51], ["O", 0.0905, 0.2452, 0.5994], ["O", 0.9001, 0.9867, 0.1054], ["Ga", 0.5923, 0.1294, 0.0437], ["O", 0.0036, 0.6343, 0.1196], ["O", 0.0103, 0.8285, 0.4832], ["O", 0.8332, 0.7271, 0.5857], ["Ga", 0.2084, 0.0548, 0.8168], ["O", 0.0623, 0.0035, 0.8899], ["O", 0.1428, 0.1965, 0.8212], ["Ga", 0.9002, 0.7292, 0.9001], ["Zn", 0.0664, 0.0151, 0.0555], ["Ga", 0.1628, 0.0886, 0.3426], ["Zn", 0.819, 0.3652, 0.6933], ["O", 0.4544, 0.1624, 0.11], ["Zn", 0.2294, 0.1643, 0.581], ["O", 0.433, 0.4212, 0.1066], ["Zn", 0.8658, 0.7495, 0.4205], ["Ga", 0.7375, 0.4895, 0.1104], ["O", 0.1343, 0.4406, 0.4301], ["Zn", 0.6958, 0.6726, 0.6519], ["Ga", 0.0543, 0.5377, 0.3349], ["Ga", 0.072, 0.2888, 0.2096], ["O", 0.1802, 0.887, 0.0686], ["Zn", 0.8931, 0.1942, 0.3738], ["O", 0.3069, 0.0752, 0.687], ["Zn", 0.2538, 0.4495, 0.0937], ["Zn", 0.633, 0.7385, 0.9958], ["Ga", 0.8771, 0.7115, 0.157], ["O", 0.298, 0.2658, 0.469], ["Ga", 0.3757, 0.8154, 0.4036], ["O", 0.4799, 0.8948, 0.4874], ["O", 0.0101, 0.4341, 0.226], ["O", 0.3888, 0.8948, 0.1209], ["Zn", 0.4716, 0.634, 0.8231], ["O", 0.084, 0.223, 0.3492], ["O", 0.0907, 0.9947, 0.2379], ["O", 0.1083, 0.4216, 0.0156], ["O", 0.7032, 0.983, 0.5035], ["O", 0.7575, 0.0327, 0.752], ["Zn", 0.6194, 0.0743, 0.4071], ["Zn", 0.8517, 0.3102, 0.9079], ["Ga", 0.54, 0.9173, 0.1666], ["Ga", 0.7366, 0.265, 0.2306], ["O", 0.0691, 0.1863, 0.0891], ["O", 0.3357, 0.0779, 0.9126], ["Zn", 0.9004, 0.0306, 0.8404], ["Ga", 0.6278, 0.8365, 0.5065], ["O", 0.9312, 0.5961, 0.4004], ["O", 0.7126, 0.1521, 0.1304], ["O", 0.9173, 0.0353, 0.381], ["O", 0.9313, 0.9913, 0.6185], ["O", 0.9068, 0.333, 0.4642], ["Zn", 0.8817, 0.1552, 0.086], ["Ga", 0.9915, 0.4832, 0.0829], ["O", 0.0551, 0.7371, 0.9313], ["O", 0.364, 0.6923, 0.7292], ["O", 0.9118, 0.8506, 0.804], ["O", 0.7, 0.7742, 0.3874], ["Zn", 0.5081, 0.4153, 0.2498], ["Ga", 0.2481, 0.9274, 0.2014], ["Ga", 0.2642, 0.3777, 0.3656], ["Zn", 0.3067, 0.6091, 0.2856], ["O", 0.0877, 0.804, 0.6932], ["O", 0.9025, 0.8109, 0.27], ["O", 0.2711, 0.6209, 0.1175], ["Zn", 0.1379, 0.2629, 0.9684], ["Zn", 0.5888, 0.17, 0.6598], ["O", 0.4294, 0.7226, 0.2924], ["O", 0.6268, 0.8284, 0.6564], ["Ga", 0.9404, 0.8202, 0.6479], ["O", 0.9416, 0.3291, 0.7783], ["Zn", 0.4311, 0.0007, 0.6004], ["O", 0.2406, 0.8922, 0.8293], ["O", 0.2943, 0.7591, 0.5214], ["Zn", 0.3049, 0.4162, 0.8274], ["Zn", 0.5233, 0.5262, 0.4507], ["O", 0.5063, 0.1306, 0.5182], ["O", 0.622, 0.6087, 0.7707], ["O", 0.657, 0.5559, 0.9982], ["O", 0.7121, 0.2234, 0.376], ["Zn", 0.8624, 0.5009, 0.4869], ["O", 0.5341, 0.2198, 0.9333], ["Ga", 0.64, 0.6811, 0.2777], ["O", 0.6042, 0.7761, 0.1611], ["Zn", 0.1495, 0.7702, 0.4292], ["Ga", 0.419, 0.2826, 0.0266], ["O", 0.6051, 0.9758, 0.0471], ["O", 0.185, 0.4281, 0.7388], ["Ga", 0.0855, 0.8511, 0.841], ["Zn", 0.436, 0.697, 0.6003], ["O", 0.8555, 0.4249, 0.035], ["O", 0.7695, 0.6132, 0.2017], ["O", 0.8519, 0.1534, 0.9353], ["O", 0.5282, 0.0282, 0.7403], ["O", 0.2497, 0.8696, 0.336], ["O", 0.8917, 0.2429, 0.2243], ["O", 0.6593, 0.3794, 0.174], ["O", 0.8206, 0.765, 0.0279], ["O", 0.5321, 0.0217, 0.281], ["Ga", 0.7013, 0.3191, 0.5013], ["Ga", 0.4284, 0.1352, 0.2506], ["O", 0.1526, 0.0436, 0.4822], ["Ga", 0.4512, 0.2651, 0.4691], ["Ga", 0.0117, 0.9834, 0.4923], ["Ga", 0.6477, 0.9248, 0.7727], ["O", 0.8574, 0.5964, 0.8395], ["Zn", 0.7645, 0.9271, 0.0216], ["O", 0.7369, 0.2103, 0.6086]]}, "run_times": ["r²SCAN and HSE06 on the channel in our DFT code, 2 runs (3 to 12 atoms): 8 to 30 s each on 16 vCPUs (AMD EPYC, Intel Xeon).", "melt, quench and vibrations of the glass with PET-MAD, 6 runs (135 atoms): 3,164 to 4,138 s each on 4 vCPUs (AMD EPYC).", "r²SCAN relaxation of the glass in our DFT code, 6 runs (135 atoms): 243 to 547 s each on 16 vCPUs (AMD EPYC, Intel Xeon).", "levels of the glass in our DFT code, once with HSE06 and twice with dielectric-dependent PBE0, 6 runs (135 atoms): 527 to 1,126 s each on 16 vCPUs (AMD EPYC, Intel Xeon).", "melt and quench of the film with PET-MAD, 16 runs (156 atoms): 2,494 to 3,147 s each on 4 vCPUs (AMD EPYC, Intel Xeon).", "relaxation of the sheet on the film with PET-MAD and D3, 16 runs (192 atoms): 494 to 1,355 s each on 4 vCPUs (AMD EPYC, Intel Xeon).", "r²SCAN+rVV10 relaxation of the stack in our DFT code, 16 runs (192 atoms): 72 to 145 s each on 16 vCPUs (AMD EPYC, Intel Xeon)."]}